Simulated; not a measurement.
{"formula": "Ca2PtSnO6", "space_group": "P2_1/c", "property": "Seebeck coefficient against doping and temperature", "of": {"carriers": "electrons"}, "method": {"name": "Boltzmann equation at a constant relaxation time, on r²SCAN's bands with spin–orbit coupling", "program": "The DFT code and BoltzTraP2 26.3.1", "known_error": "In our only tests with gaps over 1 eV in r²SCAN, on three oxides and TiCoSb, whose gaps reach 2.2 eV, it fell short of all 14 measured coefficients, typically by a third."}, "notes": ["BoltzTraP2 interpolated the bands from 179 k-points that symmetry leaves distinct, and misses further points near the edges by about 1 meV.", "Each mass is that of one parabolic band with as many electrons and the same conductivity or Seebeck coefficient.", "The values without an axis are for grains of all orientations side by side. In so low a symmetry the axes are the conductivity's principal ones, which are found anew at each doping and temperature.", "While one sign of carrier conducts, the coefficient depends on how the relaxation time changes with energy, and not on its length. The second set of values has scattering in proportion to the density of states, which in doped crystals missed measurements by more, nearly always falling short, and sometimes had the wrong sign.", "Doping only moves the Fermi level in the static crystal's bands, which is crude at 10²¹ per cm³. Phonon drag and polarons are left out, and whether the crystal can be so doped or so heated isn't calculated.", "The remaining notes are on the crystal's structure and ground state.", "In our tests on compounds of Rh, Ir, Pd, Pt or Au with oxygen or a halogen, the gap in r²SCAN was typically 30 to 50% narrower than HSE06's, which may itself be too wide."], "caution": "Some of these results are doubtful; see the notes after them.", "values": {"net_doping_per_cm3": [1e+18, 1e+19, 1e+20, 1e+21], "seebeck_coefficient_microvolt_per_K": {"300 K": [-625, -428, -241, -86], "600 K": [-722, -524, -327, -144], "900 K": [-766, -569, -371, -178]}, "seebeck_coefficient_with_scattering_by_density_of_states_microvolt_per_K": {"300 K": [-531, -336, -168, -61], "600 K": [-658, -460, -270, -108], "900 K": [-718, -521, -325, -146]}, "seebeck_coefficient_by_axis_microvolt_per_K": {"best conducting": {"300 K": [-626, -429, -241, -86], "600 K": [-722, -524, -327, -144], "900 K": [-766, -569, -371, -179]}, "second": {"300 K": [-626, -430, -242, -86], "600 K": [-723, -525, -328, -145], "900 K": [-767, -569, -372, -179]}, "third": {"300 K": [-623, -426, -239, -86], "600 K": [-721, -522, -326, -143], "900 K": [-765, -568, -370, -178]}}, "conductivity_over_relaxation_time_1e18_per_ohm_m_s": {"300 K": [0.019, 0.19, 1.9, 20], "600 K": [0.019, 0.19, 1.9, 19], "900 K": [0.019, 0.19, 1.9, 18]}, "conductivity_over_relaxation_time_by_axis_1e18_per_ohm_m_s": {"best conducting": {"300 K": [0.023, 0.23, 2.3, 24], "600 K": [0.023, 0.23, 2.3, 23], "900 K": [0.023, 0.23, 2.3, 22]}, "second": {"300 K": [0.018, 0.18, 1.8, 19], "600 K": [0.018, 0.18, 1.8, 18], "900 K": [0.018, 0.18, 1.8, 18]}, "third": {"300 K": [0.017, 0.17, 1.7, 17], "600 K": [0.016, 0.16, 1.6, 16], "900 K": [0.016, 0.16, 1.6, 16]}}, "undoped_seebeck_coefficient_microvolt_per_K": {"900 K": -448}, "undoped_seebeck_coefficient_with_scattering_by_density_of_states_microvolt_per_K": {"900 K": -356}, "undoped_seebeck_coefficient_by_axis_microvolt_per_K": {"best conducting": {"900 K": -495}, "second": {"900 K": -456}, "third": {"900 K": -378}}, "undoped_conductivity_over_relaxation_time_1e18_per_ohm_m_s": {"900 K": 0.00078}, "undoped_conductivity_over_relaxation_time_by_axis_1e18_per_ohm_m_s": {"best conducting": {"900 K": 0.00091}, "second": {"900 K": 0.00073}, "third": {"900 K": 0.00069}}, "undoped_carriers_of_each_sign_per_cm3": {"900 K": 2.9e+16}, "fermi_level_above_the_conduction_band_bottom_eV": {"300 K": [-0.11, -0.05, 0.02, 0.13], "600 K": [-0.29, -0.17, -0.05, 0.11], "900 K": [-0.49, -0.31, -0.13, 0.09]}, "conductivity_mass_in_electron_masses": {"300 K": [1.5, 1.5, 1.5, 1.4], "600 K": [1.5, 1.5, 1.5, 1.5], "900 K": [1.5, 1.5, 1.5, 1.5]}, "seebeck_mass_in_electron_masses": {"300 K": [2.8, 2.8, 2.9, 3.0], "600 K": [2.9, 2.9, 2.9, 2.9], "900 K": [2.8, 2.8, 2.8, 2.6]}, "highest_power_factor_over_relaxation_time_1e10_W_per_m_K2_s": {"300 K": 16, "600 K": 40, "900 K": 59}, "doping_at_that_power_factor_per_cm3": {"300 K": 5e+20, "600 K": 9e+20, "900 K": 1e+21}, "seebeck_coefficient_at_that_power_factor_microvolt_per_K": {"300 K": -124, "600 K": -150, "900 K": -178}, "gap_of_these_bands_eV": 1.53}, "structure": {"cell": {"a": 5.456, "b": 5.64, "c": 9.451, "beta": 124.56}, "sites": [["Ca", "4e", 0.2319, 0.0589, 0.7487], ["Pt", "2a", 0, 0, 0], ["Sn", "2d", 0.5, 0, 0.5], ["O", "4e", 0.1398, 0.2014, 0.4462], ["O", "4e", 0.245, 0.6999, 0.4441], ["O", "4e", 0.3537, 0.0382, 0.2471]], "relaxed_in": "r²SCAN", "starting_structure": "a calculated one from the Alexandria database"}, "ground_state": {"method": "r²SCAN", "program": "dft", "energy_above_hull_meV_per_atom": 37, "magnetic_order": "none"}, "notes_on_the_results": {"notes": ["The bands have a gap of 1.53 eV, against a gap of 1.62 eV without spin–orbit coupling.", "Within 0.3 eV of their bottom, the conduction bands have minima at the zone-boundary point k = (0.5, 0.5, −0.5) (one valley), at Γ (one valley, 0.03 eV higher) and at the zone-boundary point k = (0.5, 0.5, −0.5) (one valley, 0.04 eV higher). Here k is in the reciprocal axes of the conventional cell. Valleys with a barrier of under 15 meV between them count as one.", "The undoped values hang on the gap, and the coefficient above all on the assumption that electrons and holes have the same relaxation time. At 900 K they hold only for a perfect crystal, since a real one's defects can outnumber so few carriers. At 300 and 600 K the gap is too wide for the sums to give them.", "The highest power factor is sought among the dopings of 10¹⁷ to 10²¹ per cm³ that give the coefficient the carriers' own sign, and leave the Fermi level within 0.5 eV of the gap. At 900 K it is still rising at one of those limits."]}, "run_times": {"this_property": ["r²SCAN+SOC single point with band energies, 2 runs (20 atoms, 36 k-points): 25 s (bands at 53 k-points) and 1.8 min (bands at 150 k-points) on 16 vCPUs.", "BoltzTraP2, band interpolation and Boltzmann transport (20 atoms, 10 bands, 179 irreducible k-points): 3 s on 4 vCPUs (Intel Xeon).", "BoltzTraP2, band interpolation and search for valleys (20 atoms, 10 bands, 179 irreducible k-points): 2 s on 4 vCPUs (Intel Xeon).", "Together these used 36 vCPU-minutes."]}}